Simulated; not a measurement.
{"formula": "Fe9O10", "space_group": "P-1", "property": "band gap", "method": {"name": "HSE06, without phonons or spin–orbit coupling", "program": "dft", "known_error": "In our tests on 44 magnetic insulators of 3d metals, HSE06 missed the measured gap, mostly an edge of absorption, by 0.7 eV on average, and was usually too wide."}, "notes": ["The least direct gap is taken within one spin.", "HSE06's band edges were sought on its k-mesh, at points where the ground state's bands lie at or near their edges, and where its own levels pointed to a narrower gap. So a place that symmetry doesn't fix is usually taken from those bands, and is only rough.", "Coordinates of k are in the reciprocal axes of the conventional cell.", "The remaining notes are on the crystal's structure and ground state.", "r²SCAN+U can choose the wrong magnetic order, or give one to a crystal that really has none."], "caution": "The crystal's structure or ground state is in some doubt; see the notes after the results.", "structure": {"cell": {"a": 5.263, "b": 6.1, "c": 6.821, "alpha": 103.54, "beta": 97.33, "gamma": 107.56}, "sites": [["Fe", "1a", 0, 0, 0], ["Fe", "2i", 0.1929, 0.891, 0.387], ["Fe", "2i", 0.2004, 0.4023, 0.3844], ["Fe", "2i", 0.3704, 0.7906, 0.8011], ["Fe", "2i", 0.4132, 0.3057, 0.8039], ["O", "2i", 0.11, 0.948, 0.7035], ["O", "2i", 0.1197, 0.4406, 0.6797], ["O", "2i", 0.3196, 0.3289, 0.1121], ["O", "2i", 0.3305, 0.8656, 0.0975], ["O", "2i", 0.4992, 0.2341, 0.4827]], "relaxed_in": "r²SCAN+U (U = 2.5 eV on Fe)", "starting_structure": "a calculated one from the Materials Project"}, "values": {"band_gap_eV": 1.7, "gap_type": "between opposite spins", "valence_top_at": "Γ", "conduction_bottom_at": "near k = (0, 0, 0.33)", "least_direct_gap_eV": 1.8, "least_direct_gap_at": "near k = (−0.43, 0.27, 0.15)", "sizes_of_the_largest_moments_within_atomic_spheres_μB": {"Fe": 3.96, "O": 0.15}}, "ground_state": {"method": "r²SCAN+U", "program": "dft", "energy_above_hull_meV_per_atom": 41, "band_gap_eV": 1.17, "magnetic_order": "ferrimagnetic"}, "notes_on_the_results": {"notes": ["The valence top is in the majority spin, and the conduction bottom in the other.", "The remaining notes are on the crystal's structure and ground state.", "The lowest calculated mixture of competing phases rests on the fitted energy of Fe, with which that metal's compounds are usually off by 0.1 eV for each of its atoms, and seldom by over 0.3. Alloys and other metal-rich compounds of Fe are left out in r²SCAN+U, and one of them might lower the mixture."]}, "run_times": {"this_property": ["HSE06 single point with band energies (19 atoms, 36 k-points, bands at 5 k-points, spin-polarised): 11 min on 16 vCPUs (AMD EPYC)."]}}